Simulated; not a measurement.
{"property": "formation energy and charge levels of a defect in a 2D semiconductor or insulator", "host": "monolayer h-BN (honeycomb)", "formula": "BN", "defect": "Be on a site of B beside O on a site of N", "symbol": "Be_B–O_N", "series": ["Atoms on a site of B, beside O on a site of N, in monolayer h-BN, with what is put in changing", "Monolayers with Be on the site of a cation beside O on the site of an anion, with the host changing"], "method": "Plane-wave PAW DFT in our DFT code, on a free-standing monolayer that repeats only in its plane, with no symmetry and no vibrations. r²SCAN+rVV10 made 70 rough relaxations in a cell of 50 sites at one k-point, from different sites, remade bonds, random moves and net spins, and from the lowest neutral shapes among 120 relaxations in a learned potential. The search had no starts from the learned potential PET-MAD. In 3,051 other cases its starts gave a neutral form over 0.1 eV (4% of a typical gap) below the other first starts' in 1.0%, and such a form of another defect in 2.4%. That test covered only neutral states. r²SCAN+rVV10 relaxed the lowest few at each charge in the main cell of 162 sites at Γ, and HSE06, which has no dispersion here, relaxed the lowest few of those, and each charge's shape at the next. r²SCAN+rVV10 also tried HSE06's lowest. rev-vdW-DF2 relaxed only r²SCAN+rVV10's lowest, or failing that HSE06's. Each of these three functionals has its own lattice, which is held. Forces were brought under 0.025 eV/Å. The charges from −2 to +2 were tried. The screened hybrid is a single point on HSE06's structure. It is r²SCAN with a share of exact exchange that follows the sheet's calculated screening, from 18% at short range to 100% at long range. Spin–orbit coupling is only in the values that name it, which are single points with any moment along the normal. Each listed charge's lowest state in the main cell was tested by our DFT code's search for lower electronic states. A charged cell is corrected to a lone defect by our own form of the dielectric-slab correction (after Komsa and others, Phys. Rev. X 4, 031044), with r²SCAN+rVV10's static polarisabilities and the far atoms' potentials.", "lab_check_and_known_error": "This kind missed its lab check for levels, sites and ionisation energies, and passed it for the type of doping. The levels were measured by tunnelling in Mo and W dichalcogenides on substrates, while these sheets are free, and are themselves uncertain by 0.1 to 0.35 eV. With spin–orbit shifts added, HSE06's one-electron levels missed 21 measured depths by 0.30 eV on average (14% of the gap, against a mark of 10%), mostly by being shallower, and ordered 87% of clearly different pairs rightly. Its charge transition levels missed 12 by 0.29 eV (15%), the screened hybrid's by 0.27 (14%), and both ordered only 55% rightly. HSE06 had the measured type of doping in 24 of 26 cases, and the site, shape or spin in 10 of 14, some of them measured on thicker crystals, and two hosts' ionisation energies missed by 3% on average. Before doubtful measurements were set aside those were 25 of 29, 10 of 15 and, for three hosts, 6%. No formation energy was checked against a measurement. In r²SCAN+rVV10, and mostly in Mo and W dichalcogenides, a cell about twice as large moved formation energies and levels by 0.02 eV on average (under 1% of the mean energy or gap), though a shallow carrier's can move by 0.2. In that functional VASP repeated 49 formation energies to 0.02 eV on average (0.7% of their mean size), and 99 levels to under 0.01 eV (0.3% of the gap). In 59 cases from across this kind, a search with three times the starts found an HSE06 state that was over 0.1 eV lower (4% of a typical gap) at 10 of 195 charges, by up to 0.85 eV, though at none in a Mo or W dichalcogenide.", "definitions": "A defect counts as named while its guests stay near their sites and no other atom leaves its own by most of a bond. Other defects of the same atoms, such as swaps, weren't searched in full. Charge transition levels are thermodynamic, between the lowest shapes and spins found at each charge, and include the weakly screened energy of charging a sheet in vacuum. Of the band gaps, only the screened hybrid's and G₀W₀'s have that energy too, so a level just beyond another method's edge (a negative depth) can be inside a free sheet's gap. The screened hybrid's depths can be a few tenths of an eV too large, as its gap is mostly wider than G₀W₀'s and lacks spin–orbit coupling. A substrate or a dielectric would narrow the gap, and make donors and acceptors shallower. A carrier spreads over the cell if its mean weight on the outer half of the atoms is over 60% of that on all. A charge that is only such a carrier isn't counted, and a method that doesn't hold a charge has no value for its levels. A defect that is positive at mid-gap acts as a donor, and one that is negative as an acceptor, while a neutral one may still be a deep trap. There two charges are given where a level lies within 0.1 eV, and a neutral defect's spread carrier counts as given up. The screening length is 2π times the in-plane polarisability. One-electron levels are Kohn–Sham eigenvalues above that method's valence band, aligned by the far atoms with no charge correction. They're among the ten bands on either side of the last filled one, less those that spread over the cell. Without spin or spin–orbit coupling each holds two electrons. HSE06's solid reservoirs have r²SCAN+rVV10's cells, which are scaled to its own minimum unless they hold layers, chains or molecules. In a limit that is rich in one of the host's elements, the monolayer sets the other's, and no further compound is considered. A method in which the monolayer is unstable against its elements has no such limits. Heights count from the bent sheet, and nearest atoms are in Å from the defect's middle, with z along the normal. Moments are Hirshfeld's. A small v is a vacancy.", "notes": ["The bottom of this sheet's conduction band is a weakly bound state near the vacuum level, so depths from it are less sure.", "At the charge +2, r²SCAN+rVV10 didn't hold a further hole at the defect.", "At the charge +1, HSE06 didn't hold a further hole at the defect.", "At the charge -1, HSE06 didn't hold a further electron at the defect.", "At the charge -2, HSE06 didn't hold a further electron at the defect."], "host_values": {"lattice_constants_Å": {"HSE06": [2.495], "r²SCAN+rVV10": [2.499], "rev-vdW-DF2": [2.509]}, "bonds_in_HSE06_Å": {"B–N": [1.44]}, "band_gap_eV": {"HSE06": 5.67, "screened hybrid": 7.72, "r²SCAN+rVV10": 5.21, "rev-vdW-DF2": 4.36, "r²SCAN+rVV10 with spin–orbit coupling": 5.21, "G₀W₀ from r²SCAN, on HSE06's structure": 7.34}, "valence_band_from_the_vacuum_eV": {"HSE06": -6.57, "screened hybrid": -7.85, "r²SCAN+rVV10": -6.04, "rev-vdW-DF2": -5.97, "r²SCAN+rVV10 with spin–orbit coupling": -6.04}, "static_screening_length_in_r²SCAN+rVV10_Å": 8.6, "formation_energy_eV_per_formula_unit": {"HSE06": -2.67, "r²SCAN+rVV10": -2.69, "rev-vdW-DF2": -2.55}}, "formation_energy_when_neutral_eV": {"from hcp Be, O₂ gas, α-B and N₂ gas": {"HSE06": -0.89, "r²SCAN+rVV10": -0.98, "rev-vdW-DF2": -1.03}, "on the two limits": "They are lower bounds, since a guest's own compounds with the host's elements may form first, which can raise them by several eV.", "B-rich, with Be from hcp Be and O from O₂ gas": {"HSE06": -3.55, "r²SCAN+rVV10": -3.67, "rev-vdW-DF2": -3.58}, "N-rich, with Be from hcp Be and O from O₂ gas": {"HSE06": -3.55, "r²SCAN+rVV10": -3.67, "rev-vdW-DF2": -3.58}}, "energy_to_part_it_into_its_two_neutral_defects_eV": {"HSE06": 6.39, "r²SCAN+rVV10": 5.9, "rev-vdW-DF2": 5.61}, "charge_with_the_Fermi_level_at_mid_gap": {"HSE06": "0", "screened hybrid": "0", "r²SCAN+rVV10": "0", "rev-vdW-DF2": "0"}, "charges_stable_within_the_gap": {"HSE06": [0], "screened hybrid": [0]}, "charge_transition_levels": [], "agreement_of_the_methods": "HSE06, r²SCAN+rVV10 and rev-vdW-DF2 agree on the sign of the formation energy from the elements, and span 0.14 eV, or 14% of the largest. HSE06, screened hybrid, r²SCAN+rVV10 and rev-vdW-DF2 agree on its charge at mid-gap.", "states": [{"charge": 0, "method": "HSE06", "net_spin_μB": 0, "structure": "One Be lies on a site of B, with 2 N at 1.52 Å and 1 O at 1.57 Å. One O lies 0.12 Å sideways from a site of N, with 2 B at 1.43 Å and 1 Be at 1.57 Å. The two sites are 1.44 Å apart. The sheet bends by 0.2 Å across the cell. The Be and the O are 1.58 Å apart.", "Bader_charges_e": ["Be +1.71", "O -1.67"], "one_electron_levels_in_the_gap_eV": {"HSE06": [], "r²SCAN+rVV10 with spin–orbit coupling": ["5.19 (×4): empty"]}, "nearest_atoms": ["Be 0.00 -0.79 -0.16", "O 0.00 0.79 -0.12", "B -1.28 1.43 -0.10", "B 1.27 1.43 -0.08", "N 1.33 -1.53 -0.15", "N -1.33 -1.53 -0.17", "N -1.25 2.85 -0.06", "N 1.25 2.85 -0.04", "N 2.48 0.67 -0.07", "N -2.48 0.67 -0.11", "B 1.27 -2.94 -0.14", "B -1.27 -2.94 -0.14", "B 2.52 -0.80 -0.10", "B -2.52 -0.80 -0.13", "B 0.00 3.57 -0.04", "N 0.00 -3.65 -0.14"]}], "run_times": ["r²SCAN+rVV10 single point in our DFT code (50 atoms): 9 s on 4 vCPUs (AMD EPYC).", "r²SCAN+rVV10 rough relaxations of the search, up to eight in turn, in our DFT code, 14 runs (50 atoms): 69 to 9,565 s each on 4 vCPUs (AMD EPYC 9755).", "relaxations with a learned potential, and not DFT (50 atoms): 3 s on one shared H100.", "r²SCAN+rVV10 single point in our DFT code, 3 runs (162 atoms): 28 to 78 s each on 16 vCPUs (AMD EPYC, AMD EPYC 9755).", "r²SCAN+rVV10 relaxation in our DFT code, 6 runs (162 atoms): 174 to 7,784 s each on 16 vCPUs (AMD EPYC 9755, Intel Xeon 6975P-C).", "HSE06 single point in our DFT code (162 atoms): 16 s on one H200.", "HSE06 relaxation in our DFT code, 4 runs (162 atoms): 18 to 68 s each on one H100.", "HSE06 search for a lower electronic state in our DFT code (162 atoms): 32 s on one H100.", "r²SCAN+rVV10 search for a lower electronic state in our DFT code (162 atoms): 243 s on 16 vCPUs (AMD EPYC 9755).", "screened hybrid single point in our DFT code (162 atoms): 33 s on one H200.", "screened hybrid single point with a search for a lower electronic state in our DFT code (162 atoms): 40 s on one H100.", "rev-vdW-DF2 single point in our DFT code (162 atoms): 27 s on 16 vCPUs (AMD EPYC).", "rev-vdW-DF2 relaxation with a search for a lower electronic state in our DFT code (162 atoms): 465 s on 16 vCPUs (AMD EPYC 9755).", "r²SCAN+rVV10 spin–orbit single point in our DFT code (162 atoms): 14 s on one H200.", "r²SCAN+rVV10 spin–orbit single point with a search for a lower electronic state in our DFT code (162 atoms): 11 s on one H100."]}